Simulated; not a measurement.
{"formula": "BaPbTeSe", "space_group": "P4/mmm", "property": "refractive index and optical absorption", "method": {"name": "r²SCAN+rVV10 by independent particles, moved to HSE06's gap, without excitons, local fields, phonons or spin–orbit coupling", "program": "dft", "known_error": "In our test on PbTe, whose gap spin–orbit coupling nearly closes, this method falsely made it a solar cell of 28% efficiency."}, "notes": ["If p, d or f levels of Pb and Te form a band edge, spin–orbit coupling mixes them, which can brighten a weak or forbidden transition, though not one that parity forbids.", "The onsets share the error of HSE06's gap. In our tests on 56 compounds of Tl, Pb or Bi, HSE06 without spin–orbit coupling missed the measured gap by 0.5 eV on average, and was usually too wide.", "The remaining notes are on the crystal's structure and ground state.", "The ground state's two gaps alone don't show whether spin–orbit coupling has inverted the bands.", "Without spin–orbit coupling, the gap in r²SCAN+rVV10 of a compound of Pb, Bi or Po can be far wider than the real one, as it is in PbTe and Bi₂Te₃.", "With spin–orbit coupling a gap in r²SCAN+rVV10 is usually too narrow, unless the bands are inverted, so it needn't be nearer the real one than the gap without."], "caution": "Some of these results are doubtful; see the notes after them.", "structure": {"cell": {"a": 4.616, "c": 6.693}, "sites": [["Ba", "1a", 0, 0, 0], ["Pb", "1d", 0.5, 0.5, 0.5], ["Te", "1b", 0, 0, 0.5], ["Se", "1c", 0.5, 0.5, 0]], "relaxed_in": "r²SCAN+rVV10", "starting_structure": "a calculated one from the Alexandria database"}, "values": {"refractive_index_at_long_wavelengths": 3.33, "electronic_permittivity": 11.1, "refractive_index_at_589_nm": 5.34, "refractive_index_at_589_nm_by_polarisation": {"across c": 5.87, "along c": 4.14}, "birefringence_at_long_wavelengths": 0.431, "birefringence_at_589_nm": 1.73, "abbe_number": null, "onset_of_direct_absorption_at_1_per_μm_eV": 1.74, "onset_above_band_gap_eV": 0.3, "onset_of_direct_absorption_at_10_per_μm_eV": 2.05, "direct_absorption_at_589_nm_per_μm": 15, "efficiency_of_an_ideal_solar_cell_0.5_μm_thick_by_direct_absorption_percent": 22.8}, "ground_state": {"method": "r²SCAN+rVV10", "program": "dft", "energy_above_hull_meV_per_atom": 63, "magnetic_order": "none"}, "notes_on_the_results": {"notes": ["Spin–orbit coupling takes much of HSE06's gap, so this spectrum, which lacks it, may be far from the real one.", "Every transition is moved up by 0.20 eV, which makes the least direct gap 1.52 eV, as in HSE06. The band gap in HSE06 is 1.44 eV, and without phonons nothing is absorbed between the two.", "The transition across r²SCAN+rVV10's least direct gap, at R, is weak: its Kane energy 2|p|²/m is 0.38 eV, as a mean over polarisations (0.00 across c and 1.1 along c). The first transition at that point whose mean Kane energy is 1 eV or more lies 0.17 eV higher.", "The polarisations' onsets lie close together: their spread, from where one reaches 1 per μm to where all do, is 0.06 eV.", "Up to 9 eV, the mean ε₂, smoothed by 0.1 eV, has peaks of 32 at 2.5 eV and 8.1 at 6.3 eV.", "Light of 589 nm lies above the direct gap, so the index there is the real part of a complex one, which we haven't tested and which can change fast with the wavelength. The mean index doesn't rise from 656 nm to 486, where it is 4.61 and 4.53, so it has no Abbe number.", "Sunlight (AM1.5G) offers 31.4 mA/cm² above the band gap of 1.44 eV, of which a film 500 nm thick on a mirror, with no reflection at its front, absorbs 21.9 by direct transitions. With only the radiative loss of a perfect absorber with that gap, a film's efficiency would be 22.8%.", "Spin–orbit coupling, which is left out, narrows the least direct gap by 1.02 eV, and may move the onsets by as much. A solar cell's efficiency could be far from this one."]}, "run_times": {"this_property": ["HSE06 single point with band energies (4 atoms, 108 k-points, bands at 4 k-points): 12 s on 16 vCPUs (Intel Xeon).", "r²SCAN+rVV10 single point with independent-particle optics (4 atoms, 108 k-points, 58 bands, k·p interpolation between the k-points): 38 s on 4 vCPUs (Intel Xeon).", "r²SCAN+rVV10 single point with independent-particle optics (4 atoms, 108 k-points, 1 k-point for the optics, 13 empty bands): 13 s on 4 vCPUs (Intel Xeon).", "Together these used 6.6 vCPU-minutes."]}}